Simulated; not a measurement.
{"formula": "Tl2NpCl6", "space_group": "P2_1/c", "property": "relaxed structure and formation energy", "method": {"name": "r²SCAN+U (U = 1 eV on Np)", "program": "dft", "known_error": "On 18 oxides and halides of Np and Pu in our tests, each left out of the fit of its elements' energies, it missed measured formation enthalpies by 0.04 eV per atom on average, but, partly against estimated enthalpies, it put some halides 0.05 to 0.27 too low."}, "notes": ["A learned potential took the relaxation's first steps, and DFT finished it. No distortion of lower symmetry was looked for, except any that an order of spins or orbitals brings, so the crystal may be unstable against one.", "The values with spin–orbit coupling rest on a further run, with no atom moved and the spins started along c. All the others leave it out.", "The hull is built from a list of measured and predicted phases of these elements, in the same method. Most of those were relaxed by a learned potential and then loosely by DFT, which in a few left the potential's cell as it was.", "The energies of the metals with a U, and of O₂, F₂ and Cl₂, each have a shift that is fitted to measured formation enthalpies.", "In our tests on halides, partly against estimated enthalpies, the method favoured trivalent Np too much, by up to 0.25 eV per atom, which bears on the energy above the hull.", "A label such as Cl1 counts that element's sites, in the structure's order.", "The formation energy is relative to hcp Tl, Np's fitted energy and Cl₂'s fitted energy.", "Our list of phases has no other structure of this formula, so none was compared.", "The moments on neptunium are the spins alone, without the orbital moment, which opposes the spin and is usually as large or larger. The real moments on neptunium, and their order, may be quite different, or they may vanish.", "Neptunium has no stable isotope, so this crystal is radioactive.", "The formation energy isn't corrected for spin–orbit coupling.", "In our tests on NpO₂ and PuO₂, the gap in r²SCAN+U was 0.9 to 1.4 eV too narrow (against the measured gaps in McCleskey et al., J. Appl. Phys. 113, 013515, 2013).", "With spin–orbit coupling a gap in r²SCAN+U is usually too narrow, so it needn't be nearer the real one than the gap without.", "r²SCAN+U can choose the wrong magnetic order, or give one to a crystal that really has none."], "caution": "Some of these results are doubtful; see the notes after them.", "structure": {"cell": {"a": 7.154, "b": 8.202, "c": 12.021, "beta": 123.49}, "sites": [["Tl", "4e", 0.2761, 0.087, 0.7455], ["Np", "2a", 0, 0, 0], ["Cl", "4e", 0.1533, 0.0314, 0.2525], ["Cl", "4e", 0.2207, 0.7263, 0.0501], ["Cl", "4e", 0.3465, 0.1646, 0.0399]], "relaxed_in": "r²SCAN+U (U = 1 eV on Np)", "before_relaxation": {"source": "a calculated one from the Alexandria database", "space_group": "P2_1/c", "cell": {"a": 7.454, "b": 8.236, "c": 12.278, "beta": 121.96}, "sites": [["Tl", "4e", 0.2966, 0.0864, 0.7604], ["Np", "2a", 0, 0, 0], ["Cl", "4e", 0.1112, 0.0477, 0.2382], ["Cl", "4e", 0.2257, 0.7345, 0.0665], ["Cl", "4e", 0.332, 0.1666, 0.0421]]}}, "values": {"formation_energy_eV_per_atom": -1.741, "energy_above_hull_meV_per_atom": 0, "band_gap_eV": 2.31, "gap_is_direct": false, "least_direct_gap_eV": 2.33, "density_g_per_cm3": 4.85, "volume_Å3_per_atom": 32.68, "magnetic_order": "ferromagnetic", "kind_of_order_is_decided_in_this_method": false, "net_moment_μB_per_formula_unit": 3.0, "band_gap_with_spin_orbit_eV": 2.19, "dimensions_of_bonding": 3, "is_polar": false, "nearest_neighbours_Å": {"Np–Cl": 2.61, "Tl–Cl": 3.23}, "neighbours": {"Tl": "8 Cl at 3.23 to 3.55 Å [1 more Cl at 4.18 Å]", "Np": "6 Cl (2 at 2.61 and 4 at 2.62 Å) [NpCl₆ octahedron]", "Cl1": "1 Np at 2.61 Å and 2 Tl at 3.23 and 3.26 Å", "Cl2": "1 Np at 2.62 Å and 3 Tl (1 at 3.35, 1 at 3.40 and 1 at 3.55 Å)", "Cl3": "1 Np at 2.62 Å and 3 Tl (1 at 3.24, 1 at 3.35 and 1 at 3.45 Å)"}, "lowest_mixture_of_other_formulas": [{"formula": "Tl2Cl3", "space_group": "Pnma", "share_of_atoms": 0.556, "formation_energy_eV_per_atom": -1.093, "structure_is_from": "the Materials Project"}, {"formula": "NpCl3", "space_group": "P6_3/m", "share_of_atoms": 0.444, "formation_energy_eV_per_atom": -2.461, "structure_is_from": "the Materials Project"}], "energy_above_that_mixture_meV_per_atom": -40}, "notes_on_the_results": {"notes": ["Through its 8 Cl, Tl shares a face with 1 Np, edges with 4 Tl and 2 Np, and corners with 6 Tl and 1 Np. Through its 6 Cl, Np shares faces with 2 Tl, edges with 4 Tl, and corners with 2 Tl.", "The magnetic order is undecided, since the lowest states are too close to rank with confidence. The spins lie 7.2 Å or more apart and hardly couple, so they would be paramagnetic at all but the lowest temperatures.", "The gap depends on the order: in r²SCAN+U and on the same k-points, another state, with opposed spins and no net moment, has a gap that is 0.08 eV wider.", "Occupations of the f shells' natural orbitals, out of 1 for each spin, with U = 1 eV on Np: Np, majority 1.00 × 3, 0.15 × 2, 0.14, 0.00 and minority 0.10 × 2, 0.09, 0.03 × 3, 0.00. These 5f orbitals are found without spin–orbit coupling, which would mix them, so the real states are combinations of them.", "The electrons with a U may settle in several states, and this is the lowest that a search found in this cell.", "The band gap is indirect, from Γ to the zone-boundary point k = (0, 0.5, 0.5). Both edges of the gap belong to the majority spin. The least direct gap within one spin lies at Γ. Here k is in the reciprocal axes of the conventional cell."]}, "run_times": {"relaxation_and_ground_state": ["The learned potential PET-OMat, first guess at the structure, which DFT may not use (18 atoms): 7 s on 4 vCPUs (Intel Xeon).", "r²SCAN+U single point, 9 runs (18 atoms, spin-polarised): from 46 s (12 k-points, light settings) to 5.9 min (18 k-points) on 4 vCPUs (Intel Xeon), summing to 17 min.", "r²SCAN+U single point, 5 runs (light settings): from 41 s (36 atoms, 9 k-points, spin-polarised) to 1.7 min (36 atoms, 8 k-points, spin-polarised) on 16 vCPUs (Intel Xeon), summing to 5.9 min.", "r²SCAN+U search for the lowest filling of the orbitals, 2 runs (18 atoms, 4 k-points, spin-polarised, light settings): 41 to 61 s each on 4 vCPUs (Intel Xeon).", "r²SCAN+U relaxation, 3 runs (18 atoms, spin-polarised): from 2.4 min (72 k-points, 2 steps) to 6.0 min (18 k-points, 14 steps) on 16 vCPUs (Intel Xeon), summing to 13 min.", "r²SCAN+U single point, with its SCF unconverged (18 atoms, 12 k-points, light settings): 2.4 min on 4 vCPUs (Intel Xeon).", "r²SCAN+U single point with band energies, 3 runs (18 atoms, spin-polarised): from 60 s (72 k-points, bands at 25 k-points) to 97 s (72 k-points, bands at 54 k-points) on 16 vCPUs (Intel Xeon), summing to 3.6 min.", "r²SCAN+U+SOC single point with band energies, 2 runs (18 atoms, 12 k-points): 7.8 min (bands at 18 k-points) and 22 min (with a search for the band edges over many further k-points) on 16 vCPUs.", "Together these used 16 vCPU-hours."]}}